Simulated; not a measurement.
{"formula": "CaScF5", "space_group": "C2/c", "property": "band gap", "method": {"name": "HSE06, without phonons or spin–orbit coupling, but for the values that name the coupling", "program": "dft"}, "structure": {"cell": {"a": 9.204, "b": 6.637, "c": 7.815, "beta": 115.09}, "sites": [["Ca", "4e", 0, 0.4581, 0.25], ["Sc", "4a", 0, 0, 0], ["F", "4e", 0, 0.0909, 0.25], ["F", "8f", 0.0122, 0.3008, 0.9672], ["F", "8f", 0.236, 0.0239, 0.6225]], "relaxed_in": "r²SCAN", "starting_structure": "a calculated one from the Alexandria database"}, "values": {"band_gap_eV": 8.96, "gap_type": "direct", "valence_top_at": "Γ", "conduction_bottom_at": "Γ", "least_direct_gap_eV": 8.96, "band_gap_with_spin_orbit_eV": 8.96}, "ground_state": {"method": "r²SCAN", "program": "dft", "energy_above_hull_meV_per_atom": 35, "band_gap_eV": 7.22, "magnetic_order": "none"}, "notes_on_the_results": {"notes": ["Spin–orbit coupling doesn't change the gap in r²SCAN on this structure, and so is taken not to change HSE06's."], "on_the_method": {"known_error": "In our tests on 19 halides to which it gave over 6 eV, HSE06 was 2 eV narrower than the measured gap on average."}}, "run_times": {"this_property": ["HSE06 single point with band energies (14 atoms, 30 k-points, bands at 5 k-points): 17 s on 16 vCPUs (AMD EPYC).", "r²SCAN+SOC single point with band energies (14 atoms, 48 k-points, with a search for the band edges over many further k-points): 14 s on 16 vCPUs (AMD EPYC).", "Together these used 8.3 vCPU-minutes.", "Of these, the runs added for a study of the band edges with spin–orbit coupling (methods run: r²SCAN+SOC) used 3.7 vCPU-minutes.", "A calculation may also rest on runs that weren't added for it."]}}